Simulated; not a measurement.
{"formula": "Rb2CuCl2F4", "space_group": "I4/mmm", "property": "relaxed structure and formation energy", "method": {"name": "r²SCAN", "program": "dft", "known_error": "On oxides and halides in our tests, it missed measured formation enthalpies by 0.07 eV per atom and volumes by 1% on average. Its competing phases and elements may have used any of our builds. Put on one zero, their energies agreed within 0.13 meV per atom in nine of ten, but about one magnetic run in fifty ended in another state."}, "notes": ["A learned potential took the relaxation's first steps, and DFT finished it. No distortion of lower symmetry was looked for, except any that an order of spins or orbitals brings, so the crystal may be unstable against one.", "The hull is built from a list of measured and predicted phases of these elements, in the same method. Most of those were relaxed by a learned potential and then loosely by DFT, which in a few left the potential's cell as it was.", "In our tests the cohesive energies of 22 transition metals missed by 0.4 eV per atom on average, and a compound carries its elements' errors in proportion.", "The formation energy is relative to bcc Rb, fcc Cu, Cl₂ molecules and F₂ molecules.", "Our list of phases has no other structure of this formula, so none was compared.", "Its gap is called direct or indirect in the zone of the magnetic cell, which is twice as large as the crystal's primitive cell and folds its bands.", "r²SCAN can choose the wrong magnetic order, or give one to a crystal that really has none."], "caution": "Some of these results are doubtful; see the notes after them.", "structure": {"cell": {"a": 6.751, "c": 7.328}, "sites": [["Rb", "4d", 0, 0.5, 0.25], ["Cu", "2a", 0, 0, 0], ["Cl", "4e", 0, 0, 0.3578], ["F", "8h", 0.1947, 0.1947, 0]], "relaxed_in": "r²SCAN", "before_relaxation": {"source": "a calculated one from the Alexandria database", "space_group": "I4/mmm", "cell": {"a": 6.893, "c": 7.506}, "sites": [["Rb", "4d", 0, 0.5, 0.25], ["Cu", "2a", 0, 0, 0], ["Cl", "4e", 0, 0, 0.3615], ["F", "8h", 0.1939, 0.1939, 0]]}}, "values": {"formation_energy_eV_per_atom": -1.953, "energy_above_hull_meV_per_atom": 71, "cohesive_energy_eV_per_atom": 3.23, "band_gap_eV": 1.06, "gap_is_direct": true, "least_direct_gap_eV": 1.06, "density_g_per_cm3": 3.79, "volume_Å3_per_atom": 18.55, "magnetic_order": "antiferromagnetic", "kind_of_order_is_decided_in_this_method": true, "net_moment_μB_per_formula_unit": 0.0, "dimensions_of_bonding": 3, "is_polar": false, "nearest_neighbours_Å": {"Cu–F": 1.86, "Cl–Cl": 2.08, "Rb–F": 3.05}, "neighbours": {"Rb": "8 F at 3.05 Å and 4 Cl at 3.47 Å", "Cu": "4 F at 1.86 Å and 2 Cl at 2.62 Å [CuF₄Cl₂ octahedron]", "Cl": "1 Cl at 2.08 Å, 1 Cu at 2.62 Å (Cl–Cl–Cu 180°) and 4 Rb at 3.47 Å", "F": "1 Cu at 1.86 Å and 4 Rb at 3.05 Å"}, "shortest_distances_of_other_pairs_Å": {"Rb–Rb": 3.66, "Rb–Cu": 3.84}, "lowest_mixture_of_other_formulas": [{"formula": "Rb2CuF5", "space_group": "P4/mmm", "share_of_atoms": 0.444, "formation_energy_eV_per_atom": -2.444, "structure_is_from": "Alexandria"}, {"formula": "RbCuF3", "space_group": "I4/mcm", "share_of_atoms": 0.278, "formation_energy_eV_per_atom": -2.38, "structure_is_from": "the Materials Project"}, {"formula": "RbCl3", "space_group": "Pnma", "share_of_atoms": 0.222, "formation_energy_eV_per_atom": -1.22, "structure_is_by_analogy": true}, {"formula": "Cl2", "space_group": "Cmce", "share_of_atoms": 0.056, "formation_energy_eV_per_atom": -0.108, "structure_is_from": "the Materials Project"}], "energy_above_that_mixture_meV_per_atom": 71}, "notes_on_the_results": {"notes": ["Without a U, the gap in r²SCAN of a compound with moments on an open d shell can be several times too narrow."]}, "run_times": {"relaxation_and_ground_state": ["The learned potential PET-MAD, first guess at the structure, which DFT may not use (9 atoms): 14 s on 4 vCPUs (AMD EPYC).", "r²SCAN single point, 9 runs: from 5 s (9 atoms, 4×4×4 k-mesh, light settings) to 34 s (36 atoms, 16 k-points, spin-polarised, light settings) on 4 vCPUs (Intel Xeon), summing to 3.2 min.", "r²SCAN single point (18 atoms, 108 k-points, spin-polarised): 10 s on 16 vCPUs (AMD EPYC).", "r²SCAN relaxation (9 atoms, 6×6×6 k-mesh, spin-polarised, 8 steps): 26 s on 16 vCPUs (Intel Xeon).", "r²SCAN single point with band energies, 2 runs (18 atoms, 108 k-points, spin-polarised): 14 s (bands at 10 k-points) and 28 s (bands at 71 k-points) on 16 vCPUs (Intel Xeon).", "Together these used 34 vCPU-minutes."]}}